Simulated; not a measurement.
{"material": "amorphous Hf₇₁Al₁₆Ta₈Zr₅ oxide", "nominal_atomic_percent": {"Al": 5.41, "Hf": 23.99, "O": 66.22, "Ta": 2.7, "Zr": 1.69}, "how_its_cells_were_made": "The learned potential PET-MAD-S 1.6 cooled 6 melts of about 100 atoms (starting temperature 3900 to 4400 K) at 86 to 97 K/ps, with its pressure corrected to DFT's, to 45% of their starting temperature, and then to 300 K in a few ps. VASP, in r²SCAN+rVV10 without spin, then relaxed each glass's atoms and volume at 0 K. Springs kept the hot anions from pairing. So fast a quench leaves more disorder than a real glass has, and the composition may really crystallise or unmix.", "cell": "Number 5 of 6. One cell's values scatter about the glass's.", "atoms_in_the_cell": {"Al": 6, "Hf": 24, "O": 66, "Ta": 2, "Zr": 2}, "structure": {"method": "A learned potential's quench, last relaxed in r²SCAN+rVV10 by our DFT code.", "cubic_cell_side_angstrom": 10.795, "positions_angstrom": {"Al": [[3.67, 2.42, 2.94], [8.53, 8.24, 5.8], [0.63, 2.66, 6.79], [10.18, 4.23, 4.63], [10.1, 5.49, 6.9], [2.27, 4.98, 7.39]], "Hf": [[8.17, 2.5, 7.93], [4.51, 0.71, 10.5], [5.59, 1.76, 5.84], [6.26, 5.78, 2.67], [2.57, 3.95, 0.07], [8.64, 7.22, 9.01], [9.5, 2.46, 1.73], [5.47, 9.34, 5.12], [4.1, 5.74, 5.13], [0.73, 8.35, 0.97], [8.31, 10.48, 0.38], [1.37, 8.08, 8.31], [9.83, 5.68, 1.21], [4.13, 7.77, 0.44], [8.42, 8.43, 2.86], [7.13, 5.33, 6.64], [2.37, 5.87, 2.37], [4.88, 3.66, 8.53], [4.83, 7.49, 7.73], [0.86, 0.68, 10.36], [0.71, 0.8, 4.41], [6.18, 0.68, 2.77], [6.85, 10.22, 8.49], [0.78, 7.78, 4.7]], "O": [[2.94, 4.36, 5.91], [9.17, 3.93, 0.33], [8.99, 4.13, 6.02], [0.54, 8.68, 6.49], [1.38, 10.35, 1.06], [4.16, 2.2, 7.27], [7.07, 0.99, 7.07], [0.04, 5.8, 5.24], [5.67, 5.12, 9.69], [6.84, 2.76, 9.45], [4.46, 7.68, 5.6], [8.27, 6.51, 2.47], [4.31, 5.44, 3.17], [3.95, 9.83, 0.67], [5.02, 5.45, 7.12], [9.65, 8.41, 4.43], [7.74, 1.62, 1.91], [8.56, 0.52, 8.91], [2.97, 4.34, 8.85], [9.78, 1.05, 0.26], [2.66, 6.7, 7.56], [5.93, 9.11, 7.08], [0.34, 7.02, 2.54], [8.56, 9.16, 7.31], [2.64, 8.0, 1.98], [4.77, 9.85, 3.3], [9.64, 9.27, 1.47], [10.54, 6.73, 8.21], [2.04, 8.0, 10.22], [1.46, 9.61, 3.89], [0.4, 2.81, 5.05], [2.66, 0.71, 9.38], [9.79, 4.16, 2.92], [7.2, 8.4, 4.62], [1.2, 2.54, 0.02], [1.61, 1.11, 6.73], [8.05, 6.17, 10.61], [4.44, 1.26, 1.76], [9.99, 0.18, 5.52], [3.01, 9.26, 7.66], [6.33, 5.56, 4.76], [2.83, 3.7, 2.14], [4.97, 8.18, 9.53], [10.23, 7.23, 10.73], [4.23, 2.74, 10.31], [8.72, 6.64, 6.47], [8.02, 8.94, 9.85], [2.58, 1.17, 3.55], [0.99, 5.11, 0.97], [5.13, 2.43, 3.96], [7.23, 9.87, 2.08], [6.84, 6.9, 8.02], [2.39, 6.6, 4.32], [6.61, 0.36, 4.65], [6.45, 0.17, 10.54], [4.95, 0.2, 8.57], [6.47, 3.38, 6.88], [0.38, 9.93, 9.01], [10.15, 1.94, 7.75], [8.32, 4.64, 8.42], [10.55, 1.26, 2.85], [5.66, 7.35, 1.7], [4.3, 0.12, 5.87], [6.61, 4.31, 1.41], [3.44, 5.84, 0.61], [0.64, 4.31, 7.43]], "Ta": [[3.24, 0.33, 7.53], [7.25, 4.44, 10.42]], "Zr": [[10.02, 10.59, 7.42], [2.97, 10.16, 2.51]]}}, "density": {"method": "The volume that VASP's r²SCAN+rVV10 gave after the learned potential's quench.", "known_error": "It was 4% from the measured density (root mean square) in 45 oxide glasses and dense films.", "g_per_cm3": 7.98}, "thermal_conductivity": {"method": "Calculated by the harmonic theory of Allen and Feldman, in r²SCAN+rVV10 without spin, by our plane-wave PAW DFT code. That relaxed the cell's atoms again at its volume, to 0.003 eV/Å, and found its force constants by perturbation theory, at 500 eV and Γ. They were interpolated to 4×4×4 wavevectors, with the long-ranged forces of the Born charges. A mode's diffusivity sums its couplings to the others by the heat flux, and we gave that sum's delta function a Gaussian's standard deviation of 1.2 meV, which is four spacings of the lower half of the modes. The modes have Bose–Einstein statistics, and the structure is frozen at every temperature. Anharmonicity, the long free paths of sound waves, any electrons' heat and a film's interfaces are left out.", "known_error": "It usually reads low, and it failed its check on films. For about 55 bulk oxide glasses at room temperature, it gave a median 0.8 of the measured value, and 0.65 to 1.1 for eight in ten. About a quarter of those were measured as diffusivities, which we multiplied by our own heat capacities. For 19 oxide and nitride films the median was 0.8 too, but that range was 0.5 to 1.6, and it predicted the changes between one laboratory's films no better than assuming none. In–Zn and In–Ga–Zn oxides read 0.45 to 0.75, and no oxide of Hf or Zr could be checked. Other temperatures are nearly unchecked, and the cold values can be much lower still, as Si₃N₄'s was at 100 K.", "at_300_k_w_per_m_k": 0.811, "along_x_y_and_z_at_300_k_w_per_m_k": [0.826, 0.783, 0.824], "by_temperature_w_per_m_k": {"100 K": 0.386, "150 K": 0.539, "200 K": 0.657, "250 K": 0.746, "300 K": 0.811, "400 K": 0.895, "500 K": 0.943, "600 K": 0.972}}, "dielectric_response": {"method": "Perturbation theory in r²SCAN+rVV10 by our DFT code, on a shifted 2×2×2 mesh, with the ions' part from the harmonic modes at Γ. One soft mode can dominate that part in a cell.", "known_error": "These weren't themselves checked against measurements. In 356 oxide cells both constants were a median 2% above those of a method in VASP, whose static constant erred by about 25% against measured oxides. That one was 1.6 to 1.8 times too high for five of nine films with much La or Zr, and only 0.4 to 0.6 of the four highest measured constants, those of Nb₂O₅, SrTa₂O₆, LaLuO₃ and a bismuth borate.", "electronic_dielectric_constant": 4.06, "static_dielectric_constant": 18.0, "mean_born_charges_e": {"Al": 2.98, "Hf": 4.97, "O": -2.41, "Ta": 5.96, "Zr": 4.93}}, "run_times": ["r²SCAN+rVV10 relaxation, perturbation theory with a field and Allen–Feldman sums in our DFT code (100 atoms): 855 s on 16 vCPUs (AMD EPYC)."]}